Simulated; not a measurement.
{"formula": "Ti4P3", "space_group": "I-43d", "property": "shifts of the vibrations at Γ with pressure", "method": {"name": "harmonic modes at Γ, from force constants by perturbation theory in r²SCAN, in cells with 2% less and more volume, with the shape and atoms relaxed", "program": "The DFT code, with our own scripts for the modes and their slopes", "known_error": "In our only test on a metal, Sb, the slope was nearly twice the measured one, while in 14 insulators without moments, half of 62 measured slopes, all under 10 cm⁻¹ per GPa, were met within 0.4."}, "notes": ["A Grüneisen parameter is −d ln ν/d ln V, and a slope is that times the frequency over the bulk modulus, both at zero pressure and 0 K.", "In our tests, two codes' Grüneisen parameters differed by up to 0.15 for lines above 170 cm⁻¹, and mostly by up to 0.4 for those from 90 to 150, and none under 90 was compared. For a line near 90 cm⁻¹ that pressure softens fast, they were −5.9 and −4.4.", "In our tests on 20 non-magnetic metals in r²SCAN, 1.5 times the k-points along each axis changed the highest line's Grüneisen parameter by 3% or less in 18, and by 10 and 14% in the other two.", "The k-points can move a metal's low modes far: in our tests a denser mesh raised one by half in one metal, and made a large imaginary one real in another."], "caution": "Some of these results are doubtful; see the notes after them.", "values": {"highest_mode_slope_cm-1_per_GPa": 3.9, "highest_mode_gruneisen_parameter": 1.51, "least_gruneisen_parameter_of_modes_from_50_cm-1": 0.7, "modes": [{"frequency_cm-1": 122, "symmetry": "T1", "allowed_in": "neither Raman nor infrared", "gruneisen_parameter": 1.8, "slope_cm-1_per_GPa": 1.4, "kinetic_energy_and_motion": "Ti 88%"}, {"frequency_cm-1": 176, "symmetry": "A1", "allowed_in": "Raman", "gruneisen_parameter": 2.79, "slope_cm-1_per_GPa": 3.1, "kinetic_energy_and_motion": "Ti 100%"}, {"frequency_cm-1": 177, "symmetry": "T2", "allowed_in": "Raman and infrared", "gruneisen_parameter": 1.89, "slope_cm-1_per_GPa": 2.1, "kinetic_energy_and_motion": "Ti 82%, P 18%"}, {"frequency_cm-1": 179, "symmetry": "T1", "allowed_in": "neither Raman nor infrared", "gruneisen_parameter": 1.59, "slope_cm-1_per_GPa": 1.8, "kinetic_energy_and_motion": "Ti 79%, P 21%"}, {"frequency_cm-1": 209, "symmetry": "T2", "allowed_in": "Raman and infrared", "gruneisen_parameter": 2.61, "slope_cm-1_per_GPa": 3.5, "kinetic_energy_and_motion": "Ti 83%, P 17%"}, {"frequency_cm-1": 224, "symmetry": "E", "allowed_in": "Raman", "gruneisen_parameter": 1.65, "slope_cm-1_per_GPa": 2.3, "kinetic_energy_and_motion": "P 84%, Ti 16%"}, {"frequency_cm-1": 236, "symmetry": "A2", "allowed_in": "neither Raman nor infrared", "gruneisen_parameter": 0.7, "slope_cm-1_per_GPa": 1.1, "kinetic_energy_and_motion": "Ti 58%, P 42%"}, {"frequency_cm-1": 239, "symmetry": "E", "allowed_in": "Raman", "gruneisen_parameter": 2.71, "slope_cm-1_per_GPa": 4.1, "kinetic_energy_and_motion": "Ti 90%"}, {"frequency_cm-1": 244, "symmetry": "E", "allowed_in": "Raman", "gruneisen_parameter": 2.42, "slope_cm-1_per_GPa": 3.8, "kinetic_energy_and_motion": "Ti 94%"}, {"frequency_cm-1": 260, "symmetry": "T2", "allowed_in": "Raman and infrared", "gruneisen_parameter": 1.94, "slope_cm-1_per_GPa": 3.2, "kinetic_energy_and_motion": "P 73%, Ti 27%; stretches Ti–P"}, {"frequency_cm-1": 267, "symmetry": "T1", "allowed_in": "neither Raman nor infrared", "gruneisen_parameter": 1.74, "slope_cm-1_per_GPa": 3.0, "kinetic_energy_and_motion": "Ti 96%"}, {"frequency_cm-1": 319, "symmetry": "A2", "allowed_in": "neither Raman nor infrared", "gruneisen_parameter": 2.33, "slope_cm-1_per_GPa": 4.7, "kinetic_energy_and_motion": "P 58%, Ti 42%; stretches Ti–P"}, {"frequency_cm-1": 374, "symmetry": "T2", "allowed_in": "Raman and infrared", "gruneisen_parameter": 1.52, "slope_cm-1_per_GPa": 3.6, "kinetic_energy_and_motion": "P 77%, Ti 23%; stretches Ti–P"}, {"frequency_cm-1": 386, "symmetry": "T1", "allowed_in": "neither Raman nor infrared", "gruneisen_parameter": 1.51, "slope_cm-1_per_GPa": 3.7, "kinetic_energy_and_motion": "P 80%, Ti 20%; stretches Ti–P"}, {"frequency_cm-1": 389, "symmetry": "T2", "allowed_in": "Raman and infrared", "gruneisen_parameter": 1.5, "slope_cm-1_per_GPa": 3.7, "kinetic_energy_and_motion": "P 83%, Ti 17%; stretches Ti–P"}, {"frequency_cm-1": 403, "symmetry": "T1", "allowed_in": "neither Raman nor infrared", "gruneisen_parameter": 1.51, "slope_cm-1_per_GPa": 3.9, "kinetic_energy_and_motion": "P 82%, Ti 18%; stretches Ti–P"}], "bulk_modulus_GPa": 158}, "structure": {"cell": {"a": 7.412}, "sites": [["Ti", "16c", 0.0686, 0.0686, 0.0686], ["P", "12a", 0.375, 0, 0.25]], "relaxed_in": "r²SCAN", "starting_structure": "a measured one from the Crystallography Open Database"}, "ground_state": {"method": "r²SCAN", "program": "dft", "energy_above_hull_meV_per_atom": 39, "magnetic_order": "none"}, "notes_on_the_results": {"notes": ["If it's really a metal, free electrons largely hide the infrared lines.", "A separate calculation of its harmonic spectrum, by frozen waves, found no imaginary mode at its own wavevectors."]}, "run_times": {"this_property": ["r²SCAN relaxation in a fixed cell, 3 runs (14 atoms, 8×8×8 k-mesh, 3 steps): 12 to 13 s each on 16 vCPUs (AMD EPYC), summing to 38 s.", "r²SCAN DFPT Γ-point phonons with their ground state, 3 runs (14 atoms, 8×8×8 k-mesh): 6.1 to 8.1 min each on 16 vCPUs (AMD EPYC), summing to 22 min.", "Together these used 6.0 vCPU-hours."]}}